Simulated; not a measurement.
{"film": "amorphous InGaZnO₄ of low density (4.75 g/cm³)", "defect": "an oxygen vacancy", "method": "Plane-wave PAW DFT in VASP 6.6.1, with the potentials In_d, Ga_d_GW, Zn, O and H, at 450 eV, in a periodic amorphous cell of about 72 metal atoms, made self-consistent at the one k-point (¼, ¼, ¼). Each run begins with a rough one in PBEsol, which in a charged cell gives a BRMIX warning, as it starts from neutral atoms. Every run is a single point at a structure that r²SCAN relaxed in our DFT code, in a cell that a learned potential had quenched. A defect's structure is a minimum from a search about one site. It needn't be the lowest there, nor its charge the stable one. The cell has one defect for about 100 O, and a uniform background cancels any charge. Its O are matched to the perfect film's by the least movement, which also names any vacant site, and a distance from the defect is from the nearest of that site and its H. r²SCAN and LAK are meta-GGAs, and HSE06 is a screened hybrid. A quadrupole coupling, as NMR sees it, is C_Q = eQV_zz/h, where V_zz is the largest principal value in size of the electric field gradient at the nucleus, with the atoms at rest and no spin. η is that tensor's asymmetry, from 0 to 1, and near 1 the sign of C_Q means little. Q is 2.85783 for ²H, −25.58 for ¹⁷O, 772 for ¹¹⁵In, 107 for ⁷¹Ga and 122 for ⁶⁷Zn, in mb (Pyykkö, Mol. Phys. 116, 1328, 2018), the last good to 8%. The cores are frozen, so their polarisation is left out. The atoms described are any H, any hydroxyl's O, the nearest metal to any H on metal and, where electrons are trapped, the nearby metal or pair of metals whose spheres gain most s electrons in r²SCAN. Beside an H, those must also match the metals that hold the electrons in our DFT code. If that leaves no O or no metal, the most changed one is added, which is that within 4 Å whose 1s level the defect moves most, up or down. In, Ga and Zn count as bonded to O within 2.65, 2.35 and 2.5 Å, and to H within 2.45, 2.2 and 2.25, and H to O within 1.3.", "film's_making": "The film is modelled by 8 cubic, periodic and stoichiometric cells of 168 atoms, with no surface and no hydrogen of their own. A learned potential cooled each from a melt, at 10 K/ps from 1,900 to 700 K, in a swollen box that it then released, which left it less dense, with wider voids. r²SCAN relaxed the cells to zero pressure, though a cube keeps a shear stress of about 1 GPa, and aged them: it put a vacancy (neutral, and +2) or a proton at each O, or a hydride beside each metal atom, relaxed, undid that and relaxed again, and kept any form that was over 0.04 eV lower with no O–O or metal–metal bond. A wider search can still find lower ones. A sputtered or ALD film isn't made so, and its structure may differ.", "known_errors": "Against PySCF's r²SCAN with all electrons in 11 small molecules, the gradients at In, Ga and Zn were on average 10 to 12% too small with the usual potentials, and 2 to 4% with semicore ones, which free the next s and p shells. With either they were about 4% too small at O, and 3% too large at H. In four cells of amorphous InGaZnO₄, semicore potentials raised In's by 10%, Ga's by 9% and Zn's by 4%. No value here is corrected for that. In five defects' cells with the usual potentials, a cutoff of 600 eV or four k-points moved an element's in r²SCAN by under 1% on average. No larger cell was tried, and no second code has repeated a film.", "lab_check": "Against seven measured couplings of Zn, Ga and O in crystalline oxides and hydroxides, r²SCAN's median miss was 20%, which misses our bar of 15%, LAK's 20% and HSE06's 18%. r²SCAN's were 20 to 26% too small at three Ga, 43% at the one Zn, and up to 17% too large at three O. With semicore potentials, which we tried afterwards, its median miss was 18%. We found none at In or H, or in a film.", "series": "Quadrupole couplings: oxygen vacancies in amorphous InGaZnO₄ of low density (4.75 g/cm³)", "cell": {"name": "cell 4, site 78", "atoms_with_no_defect": "In24 Ga24 Zn24 O96", "side_Å": 13.71, "film's_density_g/cm³": 4.75}, "charge": "0", "metals_about_the_vacant_site_in_the_perfect_film": "InGaZn", "atoms_within_4_Å_of_the_defect_or_described_below,_by_their_numbers_in_this_cell,_xyz_in_Å": "the vacant site: 0.00 0.00 0.00; Ga 33: 0.78 -0.97 -0.77; In 6: -1.74 -0.67 0.36; Zn 59: 1.54 1.02 1.27; O 77: 2.26 0.10 -0.18; O 135: 0.15 2.15 1.81; O 143: 1.01 -2.63 0.06; O 121: -2.18 -1.11 -1.75; O 80: 1.16 -1.12 -2.58; O 116: -2.50 1.04 1.38; O 85: -1.17 -1.93 2.20; Ga 38: -1.54 2.66 1.29; Ga 36: 2.76 1.37 -1.40; O 139: 1.81 2.84 -0.85; Ga 29: 0.00 -3.13 1.50; O 156: -1.27 3.54 -0.30; O 72: -3.35 -2.05 0.61", "about_this_form": ["In r²SCAN this form's highest filled level lies 0.3 to 0.7 eV under the conduction edge. "], "nuclei": [{"nucleus": "¹⁷O of atom 77", "is": "the most changed O within 4 Å", "neighbours_(and_how_many_O_each_metal_has)": "Ga at 1.83 Å (4 O), Zn at 1.86 Å (3 O), Ga at 1.92 Å (3 O)", "from_the_defect_Å": 2.27, "in_the_perfect_film": "Ga at 1.81 Å (4 O), Ga at 1.89 Å (4 O), Zn at 2.04 Å (4 O)", "moved_from_there_Å": 0.39, "in_the_perfect_film_in_r²SCAN": {"C_Q_MHz": -3.31, "η": 0.98}, "C_Q_MHz": {"r²SCAN": 3.86, "LAK": 3.65, "HSE06": 3.94}, "η": {"r²SCAN": 0.73, "LAK": 0.73, "HSE06": 0.73}}, {"nucleus": "¹¹⁵In of atom 6", "is": "a metal with a share of the trapped electrons", "neighbours": "O at 2.14, 2.14, 2.20 and 2.31 Å; nearest metal Ga at 2.78 Å", "from_the_defect_Å": 1.9, "in_the_perfect_film": "O at 2.07, 2.11, 2.12, 2.14 and 2.22 Å; nearest metal Ga at 3.27 Å", "moved_from_there_Å": 0.19, "s_electrons_gained_in_r²SCAN": 0.1, "in_the_perfect_film_in_r²SCAN": {"C_Q_MHz": 209, "η": 0.81}, "C_Q_MHz": {"r²SCAN": 214, "LAK": 216, "HSE06": 229}, "η": {"r²SCAN": 0.84, "LAK": 0.91, "HSE06": 0.93}}, {"nucleus": "⁷¹Ga of atom 33", "is": "a metal with a share of the trapped electrons", "neighbours": "O at 1.85, 1.87 and 1.92 Å; nearest metal In at 2.78 Å", "from_the_defect_Å": 1.47, "in_the_perfect_film": "O at 1.83, 1.84, 1.85 and 1.89 Å; nearest metal Zn at 2.80 Å", "moved_from_there_Å": 0.5, "s_electrons_gained_in_r²SCAN": 0.07, "in_the_perfect_film_in_r²SCAN": {"C_Q_MHz": 15.0, "η": 0.55}, "C_Q_MHz": {"r²SCAN": -12.5, "LAK": -12.7, "HSE06": -12.8}, "η": {"r²SCAN": 0.74, "LAK": 0.78, "HSE06": 0.81}}], "other_atoms_within_4_Å": {"columns": "the atom (and its neighbours), its distance from the defect in Å, C_Q in MHz in the perfect film in r²SCAN, the same here in r²SCAN, LAK and HSE06, and η here in r²SCAN", "rows": ["Zn 59 (3 O, was 4 O) 2.24 46.3 50.2 50.8 51.1 0.56", "O 135 (Ga2Zn) 2.82 4.33 5.21 4.84 5.38 0.26", "O 143 (Ga2Zn) 2.82 -4.66 -4.13 -3.92 -4.34 0.81", "O 121 (InGaZn) 3.01 5.04 4.86 4.50 4.99 0.46", "O 80 (Ga2Zn) 3.04 5.17 5.44 5.02 5.62 0.77", "O 116 (In2Ga) 3.04 5.68 5.75 5.30 5.98 0.30", "O 85 (In2Ga) 3.16 3.37 2.96 -2.72 3.03 0.91", "Ga 38 (4 O) 3.33 15.9 15.0 15.2 15.3 0.62", "Ga 36 (4 O) 3.39 32.2 32.5 32.5 33.7 0.51", "O 139 (InGaZn) 3.47 3.06 3.90 3.57 4.08 0.35", "Ga 29 (4 O) 3.47 16.1 16.9 16.8 17.8 0.92", "O 156 (Ga2Zn) 3.78 4.15 4.28 3.92 4.46 0.63", "O 72 (In3) 3.98 -3.35 3.71 -3.27 4.03 0.93"]}, "run_times": ["r²SCAN ground state, with core levels and field gradients, in VASP, 2 runs (167 to 168 atoms): 566 to 647 s each on 16 vCPUs (AMD EPYC, Intel Xeon).", "LAK ground state, with core levels and field gradients, in VASP (167 atoms): 795 s on 16 vCPUs (AMD EPYC).", "HSE06 ground state, with core levels and field gradients, in VASP (167 atoms): 3,376 s on 16 vCPUs (AMD EPYC)."]}